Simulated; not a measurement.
{"material": "SrTiO₃/KNbO₃ on KTaO₃(001)", "family": "junctions of perovskite oxides", "design": {"substrate": "KTaO3", "face": "001", "first": "SrTiO3", "second": "KNbO3"}, "junction": "SrTiO₃/KNbO₃ on KTaO₃(001)", "structure": "perovskite", "substrate": "KTaO₃", "face": "(001)", "method": {"program": "dft", "version": "0.2.0 for most permittivities and relaxations of superlattices", "settings": "PAW at 520 eV. Each layer is relaxed in r²SCAN as a strained bulk crystal. Its band edges are those of a dielectric-dependent hybrid, which is PBE0 with its share of exact exchange set once to the inverse of the layer's electronic permittivity in r²SCAN. r²SCAN adds the shifts from a finer k-mesh and from spin–orbit coupling. The potentials at the atoms of an r²SCAN superlattice line up the two layers, whose middles are held while the interfaces relax, and the barriers are the mean of its two interfaces'."}, "check_against_measurements": {"summary": "The barrier for holes was compared with five measured junctions (Schafranek et al., 2011; Treske et al., 2015; Baniecki et al., 2017; Kim et al., 2019; Hoffmann et al., 2026), which are too few for a verdict. Two of the five are photoemission values that their authors think 0.3 and 0.4 eV too small, and two more junctions were left out since laboratories disagree. Its mean error was 0.58 eV in a value, more than the measured values' mean size of 0.34 eV, and 0.43 eV in a change between two junctions, which beats predicting no change (0.73 eV) only through one of the five. Two barriers calculated as 1.1 eV were measured as 0.16 and 0.30 eV, and one calculated as −0.54 eV as 0.15 eV. HSE06, which hadn't been chosen beforehand, did better on the same five, with 0.37 eV in a value and 0.16 eV in a change. The barrier for electrons did worse than predicting no change, with a mean error of 1.2 eV on six junctions, whose values were derived from valence offsets and gaps, or from tunnelling fits that their authors call underestimates (Kim et al., 2017 and 2019; Cho et al., 2021). Alloys and the gaps are unchecked.", "properties": {"barrier for holes": {"bar": "missed, with too few cases, an error in a change of 0.43 eV, against a bar of 0.35 and 0.73 for predicting no change, and an error in a value of 0.58 eV, against a bar of 0.17", "least_change_taken_as_resolved": "0.75 eV"}}, "failed": {"barrier for electrons": "an error in a change of 0.83 eV, against a bar of 0.13 and 0.27 for predicting no change"}}, "warnings": "An alloy is one small ordered cell, the interfaces are undoped, and the atoms don't vibrate. Whether a layer could be grown, or would relax its strain, separate or take another structure, is untested. Each bulk layer keeps a centre of inversion, so a ferroelectric is calculated unpolarised. The superlattice's free planes can polarise. In five junctions with a titanate, barring their moves in the plane changed the r²SCAN line-up by up to 0.05 eV. Relaxed in the DFT code's r²SCAN, eleven alloys' lattice constants lay from 0.1% below to 0.8% above the interpolated ones, so an alloy's strains can be out by that much. Two B cations in equal amounts are in rock-salt order, whose gap may be far from a random alloy's. The layers share an AO plane at one interface and a BO₂ plane at the other, and the barriers are the mean of the two. Those planes leave no charge even where the cations' valences differ, so any electron gas is left out.", "definitions": "The barrier for electrons is the second layer's conduction edge less the first's, and that for holes is the first's valence edge less the second's. Of the four methods, the last is the result, and the only one that the check against measurements speaks of. The substrate only sets the lattice in the plane. Strain is positive under tension, against a lattice that in an alloy is interpolated linearly between calculated ones.", "barriers_from_the_first_layer_into_the_second_eV": {"r²SCAN": {"electrons": -0.495, "holes": 0.22}, "HSE06": {"electrons": -0.705, "holes": 0.23}, "dielectric-dependent hybrid": {"electrons": -0.643, "holes": 0.215}, "that hybrid with spin–orbit coupling": {"electrons": -0.679, "holes": 0.21}}, "calculated_alignment": "staggered (type II)", "layers": [{"material": "SrTiO₃", "is_an_ordered_model_of_an_alloy": false, "strains_along_the_cell_vectors_in_the_plane_percent": [2.15, 2.15], "principal_strains_in_the_plane_percent": [2.15, 2.15], "strain_along_the_growth_percent": -1.34, "mean_bonds_A": {"Ti–O": 1.976}, "mean_B_O_B_angles_degrees": {"in the plane": 174.3, "across the plane": 171.3}, "electronic_permittivity_r2scan": 5.69, "share_of_exact_exchange": 0.176, "orbitals_of_the_edges_r2scan": {"valence": {"O 2p": 0.998}, "conduction": {"O 2p": 0.008, "Ti 3d": 0.992}}, "gap_eV": {"r²SCAN": 2.226, "HSE06": 3.309, "dielectric-dependent hybrid": 3.376, "that hybrid with spin–orbit coupling": 3.371}, "structure_before_relaxing_A": {"symbols": ["O", "O", "O", "O", "O", "O", "O", "O", "O", "O", "O", "O", "Ti", "Ti", "Ti", "Ti", "Sr", "Sr", "Sr", "Sr"], "cell": [[5.643, 0.0, 0.0], [0.0, 5.643, 0.0], [0.0, 0.0, 7.712735]], "positions": [[1.269675, 1.551825, -0.192821], [4.091175, 1.269675, 0.192821], [1.551825, 4.373325, -0.192821], [4.373325, 4.091175, 0.192821], [0.282146, 0.0, 1.928184], [2.539354, 2.8215, 1.928184], [1.269675, 1.551825, 4.049189], [4.091175, 1.269675, 3.663546], [1.551825, 4.373325, 4.049189], [4.373325, 4.091175, 3.663546], [-0.282146, 0.0, 5.784551], [3.103646, 2.8215, 5.784551], [0.0, 0.0, 0.0], [2.8215, 2.8215, 0.0], [0.0, 0.0, 3.856367], [2.8215, 2.8215, 3.856367], [2.8215, 0.0, 1.928184], [0.0, 2.8215, 1.928184], [2.8215, 0.0, 5.784551], [0.0, 2.8215, 5.784551]]}, "structure_after_relaxing_A": {"symbols": ["O", "O", "O", "O", "O", "O", "O", "O", "O", "O", "O", "O", "Ti", "Ti", "Ti", "Ti", "Sr", "Sr", "Sr", "Sr"], "cell": [[5.643, 0.0, 0.0], [0.0, 5.643, 0.0], [0.0, 0.0, 7.70737]], "positions": [[1.410666, 1.41084, 7.608095], [4.232166, 1.41066, 0.099275], [1.410834, 4.23234, 7.608095], [4.232334, 4.23216, 0.099275], [0.146539, 3e-05, 1.926843], [2.674961, 2.82153, 1.926843], [1.410666, 1.41084, 3.95296], [4.232166, 1.41066, 3.75441], [1.410834, 4.23234, 3.95296], [4.232334, 4.23216, 3.75441], [5.496461, -3e-05, 5.780528], [2.968039, 2.82147, 5.780528], [0.0, 0.0, 0.0], [2.8215, 2.8215, 0.0], [0.0, -0.0, 3.853685], [2.8215, 2.8215, 3.853685], [2.817383, -4.8e-05, 1.926843], [0.004117, 2.821452, 1.926843], [2.825617, 4.8e-05, 5.780528], [-0.004117, 2.821548, 5.780528]]}}, {"material": "KNbO₃", "is_an_ordered_model_of_an_alloy": false, "strains_along_the_cell_vectors_in_the_plane_percent": [-0.16, -0.16], "principal_strains_in_the_plane_percent": [-0.16, -0.16], "strain_along_the_growth_percent": 0.06, "mean_bonds_A": {"Nb–O": 1.996}, "mean_B_O_B_angles_degrees": {"in the plane": 180.0, "across the plane": 180.0}, "electronic_permittivity_r2scan": 5.73, "share_of_exact_exchange": 0.175, "orbitals_of_the_edges_r2scan": {"valence": {"O 2p": 1.0}, "conduction": {"Nb 4d": 1.0}}, "gap_eV": {"r²SCAN": 1.952, "HSE06": 2.834, "dielectric-dependent hybrid": 2.947, "that hybrid with spin–orbit coupling": 2.902}, "structure_before_relaxing_A": {"symbols": ["O", "O", "O", "O", "O", "O", "O", "O", "O", "O", "O", "O", "Nb", "Nb", "Nb", "Nb", "K", "K", "K", "K"], "cell": [[5.643, 0.0, 0.0], [0.0, 5.643, 0.0], [0.0, 0.0, 7.999645]], "positions": [[1.269675, 1.551825, -0.20002], [4.091175, 1.269675, 0.20002], [1.551825, 4.373325, -0.20002], [4.373325, 4.091175, 0.20002], [0.28211, 0.0, 1.999911], [2.53939, 2.8215, 1.999911], [1.269675, 1.551825, 4.199842], [4.091175, 1.269675, 3.799803], [1.551825, 4.373325, 4.199842], [4.373325, 4.091175, 3.799803], [-0.28211, 0.0, 5.999734], [3.10361, 2.8215, 5.999734], [0.0, 0.0, 0.0], [2.8215, 2.8215, 0.0], [0.0, 0.0, 3.999823], [2.8215, 2.8215, 3.999823], [2.8215, 0.0, 1.999911], [0.0, 2.8215, 1.999911], [2.8215, 0.0, 5.999734], [0.0, 2.8215, 5.999734]]}, "structure_after_relaxing_A": {"symbols": ["O", "O", "O", "O", "O", "O", "O", "O", "O", "O", "O", "O", "Nb", "Nb", "Nb", "Nb", "K", "K", "K", "K"], "cell": [[5.643, 0.0, 0.0], [0.0, 5.643, 0.0], [0.0, 0.0, 7.997081]], "positions": [[1.410723, 1.410778, 7.997016], [4.232223, 1.410722, 6.5e-05], [1.410777, 4.232278, 7.997016], [4.232277, 4.232222, 6.5e-05], [0.000109, 3e-06, 1.99927], [2.821391, 2.821503, 1.99927], [1.410723, 1.410778, 3.998606], [4.232223, 1.410722, 3.998476], [1.410777, 4.232278, 3.998606], [4.232277, 4.232222, 3.998476], [5.642891, -3e-06, 5.997811], [2.821609, 2.821497, 5.997811], [0.0, 0.0, 0.0], [2.8215, 2.8215, 0.0], [0.0, 0.0, 3.998541], [2.8215, 2.8215, 3.998541], [2.821574, 6e-06, 1.99927], [-7.4e-05, 2.821506, 1.99927], [2.821426, -6e-06, 5.997811], [7.4e-05, 2.821494, 5.997811]]}}], "superlattice": {"thicknesses_A": {"KNbO₃": 22.0, "SrTiO₃": 25.0}, "atoms_held": [1, 3, 6, 8, 11, 14, 17, 20, 23, 26, 29, 31, 34, 36, 39, 42, 45, 48, 51, 53, 56, 59, 63, 66, 70, 73, 76, 79, 82, 85, 89, 92, 95, 98, 102, 105, 108, 111, 115, 118], "structure_before_relaxing_A": {"symbols": ["O", "O", "O", "O", "O", "O", "O", "O", "O", "O", "O", "O", "O", "O", "O", "O", "O", "O", "O", "O", "O", "O", "O", "O", "O", "O", "O", "O", "O", "O", "O", "O", "O", "Nb", "Nb", "Nb", "Nb", "Nb", "Nb", "Nb", "Nb", "Nb", "Nb", "Nb", "K", "K", "K", "K", "K", "K", "K", "K", "K", "K", "K", "O", "O", "O", "O", "O", "O", "O", "O", "O", "O", "O", "O", "O", "O", "O", "O", "O", "O", "O", "O", "O", "O", "O", "O", "O", "O", "O", "O", "O", "O", "O", "O", "O", "O", "O", "O", "O", "O", "O", "Ti", "Ti", "Ti", "Ti", "Ti", "Ti", "Ti", "Ti", "Ti", "Ti", "Ti", "Ti", "Ti", "Sr", "Sr", "Sr", "Sr", "Sr", "Sr", "Sr", "Sr", "Sr", "Sr", "Sr", "Sr", "Sr"], "cell": [[5.643, 0.0, 0.0], [0.0, 5.643, 0.0], [0.0, 0.0, 47.040925]], "positions": [[1.410723, 1.410778, 47.04086], [1.410723, 1.410778, 7.997016], [1.410723, 1.410778, 15.994097], [4.232223, 1.410722, 7.997146], [4.232223, 1.410722, 15.994227], [1.410777, 4.232278, 47.04086], [1.410777, 4.232278, 7.997016], [1.410777, 4.232278, 15.994097], [4.232277, 4.232222, 7.997146], [4.232277, 4.232222, 15.994227], [0.000109, 3e-06, 1.99927], [0.000109, 3e-06, 9.996351], [0.000109, 3e-06, 17.993432], [2.821391, 2.821503, 1.99927], [2.821391, 2.821503, 9.996351], [2.821391, 2.821503, 17.993432], [1.410723, 1.410778, 3.998606], [1.410723, 1.410778, 11.995687], [1.410723, 1.410778, 19.992768], [4.232223, 1.410722, 3.998476], [4.232223, 1.410722, 11.995557], [4.232223, 1.410722, 19.992638], [1.410777, 4.232278, 3.998606], [1.410777, 4.232278, 11.995687], [1.410777, 4.232278, 19.992768], [4.232277, 4.232222, 3.998476], [4.232277, 4.232222, 11.995557], [4.232277, 4.232222, 19.992638], [5.642891, 5.642997, 5.997811], [5.642891, 5.642997, 13.994892], [2.821609, 2.821497, 5.997811], [2.821609, 2.821497, 13.994892], [2.821609, 2.821497, 21.991973], [-0.0, -0.0, -0.0], [-0.0, -0.0, 7.997081], [-0.0, -0.0, 15.994162], [2.8215, 2.8215, 7.997081], [2.8215, 2.8215, 15.994162], [-0.0, -0.0, 3.998541], [-0.0, -0.0, 11.995622], [-0.0, -0.0, 19.992703], [2.8215, 2.8215, 3.998541], [2.8215, 2.8215, 11.995622], [2.8215, 2.8215, 19.992703], [2.821574, 6e-06, 1.99927], [2.821574, 6e-06, 9.996351], [2.821574, 6e-06, 17.993432], [5.642926, 2.821506, 1.99927], [5.642926, 2.821506, 9.996351], [5.642926, 2.821506, 17.993432], [2.821426, 5.642994, 5.997811], [2.821426, 5.642994, 13.994892], [7.4e-05, 2.821494, 5.997811], [7.4e-05, 2.821494, 13.994892], [7.4e-05, 2.821494, 21.991973], [1.410666, 1.41084, 23.81954], [1.410666, 1.41084, 31.52691], [1.410666, 1.41084, 39.23428], [4.232166, 1.41066, 24.01809], [4.232166, 1.41066, 31.72546], [4.232166, 1.41066, 39.43283], [4.232166, 1.41066, 0.099275], [1.410834, 4.23234, 23.81954], [1.410834, 4.23234, 31.52691], [1.410834, 4.23234, 39.23428], [4.232334, 4.23216, 24.01809], [4.232334, 4.23216, 31.72546], [4.232334, 4.23216, 39.43283], [4.232334, 4.23216, 0.099275], [0.146539, 3e-05, 25.845658], [0.146539, 3e-05, 33.553028], [0.146539, 3e-05, 41.260398], [2.674961, 2.82153, 25.845658], [2.674961, 2.82153, 33.553028], [2.674961, 2.82153, 41.260398], [1.410666, 1.41084, 27.871775], [1.410666, 1.41084, 35.579145], [1.410666, 1.41084, 43.286515], [4.232166, 1.41066, 27.673225], [4.232166, 1.41066, 35.380595], [4.232166, 1.41066, 43.087965], [1.410834, 4.23234, 27.871775], [1.410834, 4.23234, 35.579145], [1.410834, 4.23234, 43.286515], [4.232334, 4.23216, 27.673225], [4.232334, 4.23216, 35.380595], [4.232334, 4.23216, 43.087965], [5.496461, 5.64297, 21.991973], [5.496461, 5.64297, 29.699343], [5.496461, 5.64297, 37.406713], [5.496461, 5.64297, 45.114083], [2.968039, 2.82147, 29.699343], [2.968039, 2.82147, 37.406713], [2.968039, 2.82147, 45.114083], [-0.0, -0.0, 23.918815], [-0.0, -0.0, 31.626185], [-0.0, -0.0, 39.333555], [2.8215, 2.8215, 23.918815], [2.8215, 2.8215, 31.626185], [2.8215, 2.8215, 39.333555], [2.8215, 2.8215, -0.0], [-0.0, -0.0, 27.7725], [-0.0, -0.0, 35.47987], [-0.0, -0.0, 43.18724], [2.8215, 2.8215, 27.7725], [2.8215, 2.8215, 35.47987], [2.8215, 2.8215, 43.18724], [2.817383, 5.642952, 25.845658], [2.817383, 5.642952, 33.553028], [2.817383, 5.642952, 41.260398], [0.004117, 2.821452, 25.845658], [0.004117, 2.821452, 33.553028], [0.004117, 2.821452, 41.260398], [2.825617, 4.8e-05, 21.991973], [2.825617, 4.8e-05, 29.699343], [2.825617, 4.8e-05, 37.406713], [2.825617, 4.8e-05, 45.114083], [5.638883, 2.821548, 29.699343], [5.638883, 2.821548, 37.406713], [5.638883, 2.821548, 45.114083]]}, "structure_after_relaxing_A": {"symbols": ["O", "O", "O", "O", "O", "O", "O", "O", "O", "O", "O", "O", "O", "O", "O", "O", "O", "O", "O", "O", "O", "O", "O", "O", "O", "O", "O", "O", "O", "O", "O", "O", "O", "Nb", "Nb", "Nb", "Nb", "Nb", "Nb", "Nb", "Nb", "Nb", "Nb", "Nb", "K", "K", "K", "K", "K", "K", "K", "K", "K", "K", "K", "O", "O", "O", "O", "O", "O", "O", "O", "O", "O", "O", "O", "O", "O", "O", "O", "O", "O", "O", "O", "O", "O", "O", "O", "O", "O", "O", "O", "O", "O", "O", "O", "O", "O", "O", "O", "O", "O", "O", "Ti", "Ti", "Ti", "Ti", "Ti", "Ti", "Ti", "Ti", "Ti", "Ti", "Ti", "Ti", "Ti", "Sr", "Sr", "Sr", "Sr", "Sr", "Sr", "Sr", "Sr", "Sr", "Sr", "Sr", "Sr", "Sr"], "cell": [[5.643, 0.0, 0.0], [0.0, 5.643, 0.0], [0.0, 0.0, 47.040925]], "positions": [[1.381002, 1.409491, 46.948492], [1.410723, 1.410778, 7.997016], [1.44888, 1.408069, 15.991474], [4.232223, 1.410722, 7.997146], [4.271959, 1.413791, 15.99691], [1.381056, 4.233565, 46.948492], [1.410777, 4.232278, 7.997016], [1.448934, 4.234987, 15.991474], [4.232277, 4.232222, 7.997146], [4.272013, 4.229153, 15.99691], [0.029175, 3e-06, 2.006784], [0.000109, 3e-06, 9.996351], [0.01227, 3e-06, 17.991429], [2.816676, 2.821503, 2.007267], [2.821391, 2.821503, 9.996351], [2.817351, 2.821503, 17.989078], [1.447096, 1.406142, 4.006333], [1.410723, 1.410778, 11.995687], [1.404473, 1.396019, 20.02979], [4.275724, 1.40855, 3.997189], [4.232223, 1.410722, 11.995557], [4.185755, 1.386103, 19.994935], [1.44715, 4.236914, 4.006333], [1.410777, 4.232278, 11.995687], [1.404527, 4.247037, 20.02979], [4.275778, 4.234394, 3.997189], [4.232277, 4.232222, 11.995557], [4.185809, 4.256841, 19.994935], [5.655928, 5.642997, 6.000975], [5.642891, 5.642997, 13.994892], [2.837915, 2.821497, 6.00566], [2.821609, 2.821497, 13.994892], [2.840591, 2.821497, 21.943344], [0.079026, 0.0, 0.066692], [0.0, 0.0, 7.997081], [-0.106888, 0.0, 15.992776], [2.8215, 2.8215, 7.997081], [2.71314, 2.8215, 15.993726], [-0.108227, 0.0, 4.036703], [0.0, 0.0, 11.995622], [0.104914, 0.0, 19.998289], [2.708052, 2.8215, 3.968602], [2.8215, 2.8215, 11.995622], [2.928199, 2.8215, 19.998933], [2.824842, 6e-06, 1.995032], [2.821574, 6e-06, 9.996351], [2.820768, 6e-06, 17.976839], [5.640171, 2.821506, 1.993086], [5.642926, 2.821506, 9.996351], [5.643724, 2.821506, 17.990989], [2.797343, 5.642994, 6.010687], [2.821426, 5.642994, 13.994892], [-0.022008, 2.821494, 6.010159], [7.4e-05, 2.821494, 13.994892], [0.0569, 2.821494, 22.029553], [1.412247, 1.365881, 23.894504], [1.410666, 1.41084, 31.52691], [1.445771, 1.423118, 39.24242], [4.179469, 1.410245, 23.99506], [4.232166, 1.41066, 31.72546], [4.267811, 1.395109, 39.425721], [4.197319, 1.418662, -0.018786], [1.412415, 4.277299, 23.894504], [1.410834, 4.23234, 31.52691], [1.445939, 4.220062, 39.24242], [4.179637, 4.232575, 23.99506], [4.232334, 4.23216, 31.72546], [4.267979, 4.247711, 39.425721], [4.197487, 4.224158, -0.018786], [0.102205, 3e-05, 25.848952], [0.146539, 3e-05, 33.553028], [0.163708, 3e-05, 41.258402], [2.71621, 2.82153, 25.84896], [2.674961, 2.82153, 33.553028], [2.750605, 2.82153, 41.259409], [1.452885, 1.422905, 27.86349], [1.410666, 1.41084, 35.579145], [1.441758, 1.422175, 43.257423], [4.274205, 1.401629, 27.693757], [4.232166, 1.41066, 35.380595], [4.266744, 1.395536, 43.111858], [1.453053, 4.220275, 27.86349], [1.410834, 4.23234, 35.579145], [1.441926, 4.221005, 43.257423], [4.274373, 4.241191, 27.693757], [4.232334, 4.23216, 35.380595], [4.266912, 4.247284, 43.111858], [5.555192, 5.64297, 21.938681], [5.529005, 5.64297, 29.704386], [5.496461, 5.64297, 37.406713], [5.55452, 5.64297, 45.1023], [2.982617, 2.82147, 29.703766], [2.968039, 2.82147, 37.406713], [2.911199, 2.82147, 45.120325], [0.15695, 0.0, 23.931889], [0.0, 0.0, 31.626185], [-0.119776, 0.0, 39.336432], [2.951142, 2.8215, 23.945046], [2.8215, 2.8215, 31.626185], [2.705075, 2.8215, 39.332356], [2.939658, 2.8215, 0.049143], [-0.108507, 0.0, 27.770413], [0.0, 0.0, 35.47987], [-0.112563, 0.0, 43.159327], [2.721679, 2.8215, 27.786271], [2.8215, 2.8215, 35.47987], [2.698265, 2.8215, 43.208261], [2.830563, 5.642952, 25.856754], [2.817383, 5.642952, 33.553028], [2.736347, 5.642952, 41.258205], [0.022068, 2.821452, 25.816708], [0.004117, 2.821452, 33.553028], [-0.088061, 2.821452, 41.260678], [2.929321, 4.8e-05, 22.087442], [2.787902, 4.8e-05, 29.713028], [2.825617, 4.8e-05, 37.406713], [2.824649, 4.8e-05, 45.111056], [5.603518, 2.821548, 29.702158], [5.638883, 2.821548, 37.406713], [5.621413, 2.821548, 45.102352]]}}, "run_times": ["r²SCAN relaxation of a strained layer in the DFT code, 4 runs (20 atoms): 23 to 55 s each on 16 vCPUs (AMD EPYC, Intel Xeon).", "r²SCAN bands and permittivity of a strained layer in the DFT code, 2 runs (20 atoms): 53 to 62 s each on 16 vCPUs (AMD EPYC, Intel Xeon).", "r²SCAN, HSE06, dielectric-dependent hybrid and spin–orbit levels of a strained layer in the DFT code, 2 runs (20 atoms): 100 to 128 s each on 16 vCPUs (AMD EPYC, Intel Xeon).", "r²SCAN relaxation of the superlattice (120 atoms): 334 s on 16 vCPUs (AMD EPYC)."]}